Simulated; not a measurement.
{"formula": "In8Ga2Sn", "space_group": "C2/m", "property": "optical response and colour of a metal", "method": {"name": "r²SCAN", "program": "dft", "known_error": "In our tests on 21 metals, its reflectance near 633 nm missed the measured one by 4 percentage points in the median, but by 19 to 28 in copper, TiN and AuAl₂, and in an earlier test by 38 in VN."}, "notes": ["The spectrum is that of independent particles, without local fields or spin–orbit coupling. The free electrons' damping isn't calculated, but taken as 0.1 eV. The transitions between bands are smeared by 0.1 eV, and their lifetimes, which would smooth peaks and dips, are left out.", "A reflectance is a flat surface's at normal incidence, and the colour is that of its mirror reflection in daylight. They and ε are means over polarisations. The film is free-standing and has that mean ε, and the sunlight is AM1.5G. The sphere is far smaller than the wavelength, and a value for a range is a mean over photon energy.", "The lowest plasmon is taken as the first energy at which ε₁ rises through zero with an ε₂ under 2, or under 5 if that zero is sharp. The strongest peak of energy loss can lie far higher. Over 8 eV ε₁ often grazes zero, so the plasmon can be many eV wide, and another zero could have counted. Its energy hasn't been tested against measurement.", "The remaining notes are on the crystal's structure and ground state.", "r²SCAN puts grey tin, the reference for Sn, about 0.1 eV per atom too far below white tin, the metal (against the real difference in Mehl et al., arXiv:2010.07168). So a metal's formation energy can be about 0.1 eV too high for each Sn atom, as our fit to measured intermetallics also finds, with a wide scatter. That changes its energy above the hull only where elemental Sn is a competing phase."], "structure": {"cell": {"a": 16.238, "b": 6.311, "c": 5.678, "beta": 106.45}, "sites": [["In", "4i", 0.2012, 0, 0.0214], ["In", "4i", 0.4029, 0, 1.0005], ["In", "8j", 0.0953, 0.2492, 0.5124], ["Ga", "4i", 0.2546, 0, 0.5503], ["Sn", "2a", 0, 0, 0]], "relaxed_in": "r²SCAN", "starting_structure": "a calculated one from the Alexandria database"}, "values": {"unscreened_plasma_energy_of_free_electrons_eV": 7.51, "least_unscreened_plasma_energy_over_polarisations_eV": 7.23, "polarisation_of_plasmon_and_onset": "none, as they are those of the mean ε", "lowest_plasmon_eV": 11.59, "interband_onset_eV": null, "reflectance_percent": {"450 nm": 88, "550 nm": 88, "633 nm": 88, "650 nm": 88}, "permittivity_at_633_nm": {"ε1": -41, "ε2": 19}, "interband_ε2": {"0.5 eV": 222, "0.75 eV": 127, "1 eV": 81, "1.25 eV": 51, "1.5 eV": 35, "2 eV": 17, "3 eV": 5.6, "5 eV": 1.3}, "plasmonic_quality_−ε1/ε2_at_633_nm": 2.2, "colour_CIELAB": {"L*": 95, "a*": 0, "b*": 0, "C*": 0}, "sunlight_absorbed_by_an_opaque_piece_percent": 11, "daylight_through_a_10_nm_film_percent": 13, "width_of_hyperbolic_range_eV": 0.0, "absorption_of_a_small_sphere_in_water_um2_per_um3": {"400 to 700 nm": 4.2, "700 to 1350 nm": 1.0}, "mean_interband_ε2_from_800_to_2500_nm": 93}, "ground_state": {"method": "r²SCAN", "program": "dft", "energy_above_hull_meV_per_atom": 83, "magnetic_order": "none"}, "notes_on_the_results": {"notes": ["The free electrons' plasma energy is 7.51 eV (7.9 along c, 7.4 perpendicular to the bc plane and 7.2 along b). With the transitions between bands, the lowest plasmon lies at 11.59 eV, where the mean ε₁ rises through zero and ε₂, with the free electrons' part, is 0.12.", "The mean ε₂ of the transitions between bands is already over 1 at 0.3 eV, the lowest energy that is looked at, so no onset is given. A clear window, in which it stays under 1 just above the plasmon, is looked for only where the plasmon lies under 5 eV.", "The absorption of a small sphere of it in water has no strong, clear peak between 0.5 and 5 eV, but rises to 75 μm² per μm³ by 5 eV. The sphere's plasmon needs ε₁ near −3.5 and a small ε₂."]}, "run_times": {"this_property": ["r²SCAN single point with independent-particle optics (11 atoms, 224 k-points, 112-point k-mesh for the optics, 153 bands, k·p interpolation between the k-points): 68 s on 16 vCPUs (AMD EPYC)."]}}